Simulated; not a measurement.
{"formula": "Pd3P2S8", "space_group": "P-3m1", "property": "relaxed structure and ground state", "method": {"name": "rVV10", "program": "VASP 6.6.1", "in_general": "The crystal is relaxed with density functional theory in VASP, a plane-wave PAW code, using rVV10, a nonlocal van der Waals functional, with spin. DFT starts from a learned potential's guess (PET-MAD or PET-OMat) where that lies near the starting structure, and from the starting structure too where the guess goes far. A few collinear magnetic orders are tried wherever a moment survives, and the relaxation keeps the starting symmetry unless such an order lowers it. All this is at 0 K, for perfectly ordered crystals, without zero-point energy, spin–orbit coupling or a Hubbard U. VASP gives the energies, forces and stresses, and our own optimiser moves the atoms and the cell, with the stress corrected for the finite cutoff."}, "values": {"volume_Å3_per_atom": 23.53, "density_g_per_cm3": 3.46, "formation_energy_eV_per_atom": -0.299, "band_gap_eV": 1.34, "least_direct_gap_eV": 1.47, "magnetic_order": "none"}, "structure": {"cell": {"a": 6.935, "c": 7.345}, "sites": [["Pd", "3e", 0.5, 0, 0], ["P", "2d", "1/3", "2/3", 0.3368], ["S", "2d", "1/3", "2/3", 0.5996], ["S", "6i", 0.1784, 0.8216, 0.1895]], "relaxed_in": "rVV10", "starting_structure": "a measured one from the Crystallography Open Database", "before_relaxation": {"space_group": "P-3m1", "cell": {"a": 6.836, "c": 7.239}, "sites": [["Pd", "3e", 0.5, 0, 0], ["P", "2d", "1/3", "2/3", 0.3], ["S", "2d", "1/3", "2/3", 0.58], ["S", "6i", 0.174, 0.826, 0.177]]}}, "measured": ["Measured at an unlisted temperature: a = 6.836 Å and c = 7.239 Å (Bither et al., Journal of Solid State Chemistry 3, 300, 1971; COD 1527147). The relaxed volume is 4.4% larger. In the measured cell, the relaxed fractional coordinates put every atom within 0.27 Å of its measured place."], "notes_on_the_results": {"notes": ["Relaxed Pd₃P₂S₈: space group P-3m1, 13 atoms in the primitive cell, 23.53 Å³ per atom, 3.46 g/cm³", "Neighbours: Pd has 4 S at 2.38 Å [PdS₄ square, angles 85 to 95°]. P has 4 S (1 at 1.93 and 3 at 2.15 Å). S1 has 1 P at 1.93 Å. S2 has 1 P at 2.15 Å and 2 Pd at 2.38 Å. The shortest Pd–Pd distance is 3.47 Å.", "The strongest bonds, judged by their lengths, form layers, and the shortest contact between those is Pd–S at 3.56 Å.", "DFT ends in this structure both from the starting structure and from a learned potential's guess.", "Formation energy: −0.299 eV per atom, from fcc Pd (space group Fm-3m, ferromagnetic in rVV10, unlike the real metal), black P (space group Cmce; measured enthalpies start from red P or else from white P, which lies higher) and orthorhombic S₈ (space group Fddd).", "Magnetism: no moments survive from a start with parallel spins.", "Band gap (rVV10): 1.34 eV, indirect, from A to K. The least direct gap is 1.47 eV, at K."]}, "run_times": {"this_calculation": ["VASP, rVV10 single point, 2 runs (13 atoms, 18 k-points, spin-polarised, light settings): 54 to 67 s each on 16 vCPUs (Intel Xeon).", "The learned potential PET-OMat, finite-difference Hessian to precondition DFT's relaxation, 3 runs (13 atoms): 7 to 9 s each on 4 vCPUs (AMD EPYC), summing to 24 s.", "VASP, rVV10 relaxation, 3 runs (13 atoms): from 4.2 min (100 k-points, 3 steps) to 12 min (18 k-points, 7 steps) on 16 vCPUs (AMD EPYC), summing to 21 min.", "VASP, rVV10 single point with band energies (13 atoms, 36 k-points, bands at 59 k-points): 82 s on 16 vCPUs (AMD EPYC).", "Together these used 6.6 vCPU-hours."]}}